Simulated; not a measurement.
{"formula": "Sr2CoSbO6", "space_group": "C2/m", "property": "refractive index and optical absorption", "method": {"name": "r²SCAN+U by independent particles, moved to HSE06's gap, without excitons, local fields, phonons or spin–orbit coupling", "program": "dft", "known_error": "We have no test on magnets, and in our tests on 54 other crystals with direct gaps over 1.2 eV, it missed the refractive index measured below the gap by 3% on average."}, "notes": ["In a magnet one shift for all transitions is crude, and those within an ion's own shell, which colour many such crystals, are missing. If p, d or f levels of Sb form a band edge, spin–orbit coupling mixes them, which can brighten a weak or forbidden transition, though not one that parity forbids.", "The onsets share the error of HSE06's gap. In our tests on 44 magnetic insulators of 3d metals, HSE06 missed the measured gap, mostly an edge of absorption, by 0.7 eV on average, and was usually too wide.", "The remaining notes are on the crystal's structure and ground state.", "In our tests on oxides, the gap in r²SCAN with a U missed measured ones by 0.5 eV on average, and was about as often too wide as too narrow.", "r²SCAN+U can choose the wrong magnetic order, or give one to a crystal that really has none."], "values": {"refractive_index_at_long_wavelengths": 2.1, "electronic_permittivity": 4.42, "refractive_index_at_589_nm": 2.22, "refractive_index_at_589_nm_by_polarisation": {"along b": 2.12, "at 3° from c": 2.13, "nearly perpendicular to the bc plane": 2.39}, "birefringence_at_long_wavelengths": 0.195, "birefringence_at_589_nm": 0.273, "abbe_number": 10, "onset_of_direct_absorption_at_1_per_μm_eV": 3.03, "onset_above_band_gap_eV": 0.22, "onset_of_direct_absorption_at_10_per_μm_eV": 3.29, "direct_absorption_at_589_nm_per_μm": 0, "efficiency_of_an_ideal_solar_cell_0.5_μm_thick_by_direct_absorption_percent": 4.4}, "structure": {"cell": {"a": 9.544, "b": 5.648, "c": 5.687, "beta": 126.13}, "sites": [["Sr", "4i", 0.2497, 0, 0.7481], ["Co", "2a", 0, 0, 0], ["Sb", "2d", 0, 0.5, 0.5], ["O", "4i", 0.2435, 0, 0.1934], ["O", "8j", 0.0271, 0.2548, 0.2837]], "relaxed_in": "r²SCAN+U (U = 2.3 eV on Co)", "starting_structure": "a calculated one from the Materials Project"}, "ground_state": {"method": "r²SCAN+U", "program": "dft", "energy_above_hull_meV_per_atom": 5, "magnetic_order": "antiferromagnetic", "kind_of_order_is_decided_in_this_method": false}, "notes_on_the_results": {"notes": ["Every transition is moved up by 1.21 eV, which makes the least direct gap 2.81 eV, as in HSE06. That is also its band gap, to within 0.02 eV.", "The transition across r²SCAN+U's least direct gap is weak: its Kane energy 2|p|²/m is 0.01 eV, as a mean over polarisations. No transition at that point up to 3.0 eV higher has a mean Kane energy of 1 eV.", "The polarisations' onsets lie close together: their spread, from where one reaches 1 per μm to where all do, is 0.03 eV.", "Up to 10 eV, the mean ε₂, smoothed, has peaks of 3.6 at 3.5 eV, 3.8 at 3.9 eV, 2.2 at 5.4 eV and 2.0 at 7.2 eV.", "Sunlight (AM1.5G) offers 3.1 mA/cm² above the band gap of 2.80 eV, of which a film 500 nm thick on a mirror, with no reflection at its front, absorbs 1.9. With only the radiative loss of a perfect absorber with that gap, a film's efficiency would be 4.4%."]}, "run_times": {"this_property": ["HSE06 single point with band energies (20 atoms, 36 k-points, bands at 9 k-points, spin-polarised): 89 s on 16 vCPUs (AMD EPYC).", "r²SCAN+U single point with independent-particle optics, 2 runs (20 atoms, 150 k-points, spin-polarised): 52 s (1 k-point for the optics, 58 empty bands) and 13 min (86 empty bands) on 16 vCPUs (AMD EPYC).", "Together these used 4.1 vCPU-hours."]}}